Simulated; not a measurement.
{"formula": "NbMoS4", "space_group": "Pm", "property": "effective masses", "method": {"name": "r²SCAN+rVV10 without spin–orbit coupling or phonons, as the bare bands' conductivity masses, averaged over each edge's carriers at 300 K", "program": "The DFT code and BoltzTraP2 26.3.1", "known_error": "We have no test on magnets, whose masses depend strongly on the functional."}, "notes": ["The layers lie in the ab plane.", "A carrier's mass is the harmonic mean over directions.", "The distance to the next band is the least at one k-point, among the states within 0.1 eV of the edge.", "The moments are held in their order, which a real crystal may have lost at 300 K. Another order, even of nearly the same energy, can halve or double a heavy mass.", "The remaining notes are on the crystal's structure and ground state.", "r²SCAN+rVV10 can choose the wrong magnetic order, or give one to a crystal that really has none."], "caution": "Some of these results are doubtful; see the notes after them.", "values": {"electron_mass_mₑ": 1.1, "electron_masses_by_direction_mₑ": {"at 2° from a": 0.55, "along b": 1.1, "at 2° from the normal to the ab plane": 20}, "electron_mass_within_layers_mₑ": 0.72, "electron_density_of_states_mass_mₑ": 3.0, "effective_density_of_conduction_states_at_300_K_per_cm3": 1.3e+20, "distance_to_the_next_conduction_band_of_its_spin_eV": 1.68, "hole_mass_mₑ": 1.1, "hole_masses_by_direction_mₑ": {"along b": 0.74, "along a": 0.75, "normal to the ab plane": 9.8}, "hole_mass_within_layers_mₑ": 0.75, "hole_density_of_states_mass_mₑ": 4.7, "effective_density_of_valence_states_at_300_K_per_cm3": 2.6e+20, "distance_to_the_next_valence_band_of_its_spin_eV": 0.07}, "structure": {"cell": {"a": 5.665, "b": 3.268, "c": 6.349, "beta": 107.42}, "sites": [["Nb", "1a", 0, 0, 0], ["Mo", "1b", 0.4888, 0.5, 0.9996], ["S", "1a", 0.5717, 0, 0.7485], ["S", "1a", 0.7401, 0, 0.2505], ["S", "1b", 0.0777, 0.5, 0.7407], ["S", "1b", 0.2514, 0.5, 0.2578]], "relaxed_in": "r²SCAN+rVV10", "starting_structure": "a calculated one from the Materials Project"}, "ground_state": {"method": "r²SCAN+rVV10", "program": "dft", "energy_above_hull_meV_per_atom": 13, "magnetic_order": "antiferromagnetic"}, "notes_on_the_results": {"notes": ["The gap of these bands, 0.13 eV, is well under HSE06's, 0.60, but HSE06 can overstate the gaps of such compounds, so either may be the nearer.", "The real crystal may be a metal, without these band edges.", "The magnetic cell is twice as large as the crystal's primitive cell. That folds the bands, so the next band can be the same one, brought from another wavevector.", "The remaining notes are on the crystal's structure and ground state.", "In r²SCAN+rVV10, a gap as narrow as this crystal's is often half the real one, or less."]}, "run_times": {"this_property": ["r²SCAN+rVV10 single point with band energies, 6 runs (12 atoms, 400 k-points, spin-polarised): from 28 s (bands at 1 k-point) to 68 s (bands at 320 k-points) on 16 vCPUs, summing to 5.0 min.", "BoltzTraP2, band interpolation and Boltzmann transport (12 atoms, 10 bands, 592 irreducible k-points): 10 s on 4 vCPUs (Intel Xeon).", "Together these used 81 vCPU-minutes."]}}